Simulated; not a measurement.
{"formula": "Mg10TiSnO8(BO3)4", "space_group": "C2/m", "property": "point defect", "of": {"defect": "Sn vacancy"}, "method": {"name": "r²SCAN supercell at one k-point, searched from several starting structures in PBEsol, corrected for its size, and set against HSE06's band edges", "program": "VASP 6.6.1, with our DFT code for the band edges and the permittivity, and pydefect 0.10.1 for the correction"}, "notes": ["Charges from +4 to −4 were calculated, in a supercell of 144 atoms whose images lie 9.8 Å apart. There, at one mean-value k-point, away from Γ, VASP relaxed 93 defect structures with PBEsol, and then, with r²SCAN, the best at each charge that the defect held. A relaxation stops, often at its first step in the second functional, once it is predicted to gain under 4 meV more in the first or 8 meV in the second, and that gain is counted. One that runs out of steps may have up to 50 meV left. The size correction (after Kumagai and Oba) uses a static permittivity of 8.6 to 10.1 by axis.", "But for a few atoms, the crystal's cell is nearly 2 copies of a smaller one. The smaller cell's bands and phonon branches are folded into this one's zone, so a gap may be direct, or a state or mode lie at Γ, only by that folding.", "Each charge's spin was chosen at a k-point that splits degenerate levels, and in PBEsol unless another came close there, so a higher one may be the true one. Only the nearest neighbours are listed, so longer bonds may be left out.", "The remaining notes are on the crystal's structure and ground state.", "In a wide-gap oxide of Ti, V, Nb, Ta, Mo or W, the gap in r²SCAN is typically 0 to 15% below the measured edge of absorption, by our tests."], "caution": "Some of these results are doubtful; see the notes after them.", "values": {"stable_charges": null, "transition_levels": null, "formation_energy_with_fermi_level_at_valence_band_top_eV": null, "formation_energy_with_fermi_level_in_mid_gap_eV": null}, "structure": {"cell": {"a": 18.596, "b": 6.065, "c": 15.418, "beta": 126.89}, "sites": [["Mg", "4g", 0, 0.24, 0], ["Mg", "4h", 0, 0.2482, 0.5], ["Mg", "4i", 0.0601, 0, 0.3823], ["Mg", "4i", 0.1776, 0, 0.1192], ["Mg", "4i", 0.2426, 0, 0.9977], ["Mg", "4i", 0.2465, 0, 0.4993], ["Mg", "8j", 0.1383, 0.2546, 0.7812], ["Mg", "8j", 0.1416, 0.2476, 0.2831], ["Ti", "4i", 0.4371, 0, 0.6134], ["Sn", "4i", 0.3222, 0, 0.8841], ["B", "4i", 0.0394, 0, 0.8577], ["B", "4i", 0.1799, 0, 0.637], ["B", "4i", 0.3159, 0, 0.3596], ["B", "4i", 0.4553, 0, 0.1404], ["O", "4i", 0.0468, 0, 0.2386], ["O", "4i", 0.0528, 0, 0.9561], ["O", "4i", 0.0941, 0, 0.5421], ["O", "4i", 0.1117, 0, 0.8532], ["O", "4i", 0.1896, 0, 0.7346], ["O", "4i", 0.2409, 0, 0.3578], ["O", "4i", 0.2562, 0, 0.6422], ["O", "4i", 0.3081, 0, 0.2651], ["O", "4i", 0.3814, 0, 0.1395], ["O", "4i", 0.4026, 0, 0.4586], ["O", "4i", 0.4481, 0, 0.0451], ["O", "4i", 0.4589, 0, 0.7615], ["O", "8j", 0.0163, 0.2679, 0.6426], ["O", "8j", 0.1228, 0.2539, 0.1439], ["O", "8j", 0.1532, 0.2641, 0.4244], ["O", "8j", 0.2321, 0.257, 0.0776]], "relaxed_in": "r²SCAN", "starting_structure": "a calculated one from the Materials Project"}, "ground_state": {"method": "r²SCAN", "program": "our DFT code", "energy_above_hull_meV_per_atom": 0, "magnetic_order": "none"}, "notes_on_the_results": {"notes": ["The band edges are HSE06's, by our DFT code, 5.2 eV apart. Aligned by the mean electrostatic potential, HSE06's valence-band top lies 0.83 eV below r²SCAN's, and its conduction-band bottom 0.55 eV above r²SCAN's, whose gap is 3.83 eV with the supercell's settings. These values leave out spin–orbit coupling, which hardly changes the ground state's gap. Unless it is said below, a deep level stays put while those edges move, so its depth changes by that edge's shift.", "The defect's levels aren't settled, since at a charge of −2 a run didn't finish or didn't settle.", "The study goes on without counting those runs of the defect, so none of the numbers below is settled. As the Fermi level rises through the gap, the defect's charge goes from +3 to +2, then +1, then −1, then −2, then −3, then −4. (+3/+2) lies 0.19 eV above the valence-band top and 5.03 eV below the conduction-band bottom. (+2/+1) lies 0.49 eV above the valence-band top and 4.73 eV below the conduction-band bottom. (+1/−1) lies 1.80 eV above the valence-band top and 3.42 eV below the conduction-band bottom. It takes more than one electron at once, but there the charge 0 lies 0.03 eV higher, so near that a negative U isn't shown. (−1/−2) lies 2.15 eV above the valence-band top and 3.06 eV below the conduction-band bottom. (−2/−3) lies 3.50 eV above the valence-band top and 1.72 eV below the conduction-band bottom. (−3/−4) lies 4.40 eV above the valence-band top and 0.82 eV below the conduction-band bottom.", "At a charge of −4, its 6 nearest O (at first 2.00 to 2.16 Å away) move about 0.2 Å outwards. At a charge of −3, with one unpaired electron and 86% of the atoms' spin on two O, its 6 nearest O (at first 2.00 to 2.16 Å away) move about 0.15 Å outwards. At a charge of −2, with two unpaired electrons and 76% of the atoms' spin on two O, its 6 nearest O (at first 2.00 to 2.16 Å away) move about 0.15 Å outwards. At a charge of −1, with three unpaired electrons and 54% of the atoms' spin on two O, its 6 nearest O (at first 2.00 to 2.16 Å away) move about 0.15 Å outwards. At a charge of +1, with one unpaired electron and 65% of the atoms' spin on two O, one O atom nearby moves 2.5 Å, into the empty site, and then has 2 O at 1.42 Å.", "Formation energy, not settled: 5.56 eV with the Fermi level in mid-gap (4.35 eV at the valence-band top and −2.20 eV at the conduction-band bottom), under the conditions of growth that favour the defect most, with a chemical potential, counted from the element at 0 K, of −4.04 eV for Sn, in equilibrium with O₂ gas at 1000 K and 1 bar, solid MgO from the Materials Project, solid Mg₃(BO₃)₂ from the Materials Project and solid MgTiO₃ from the Materials Project. Under the conditions that favour it least, it costs 4.04 eV more. Where the energy is below zero, the defect would form until it had moved the Fermi level.", "At a charge of −1 the defect can capture an electron from the conduction-band bottom, which frees 3.06 eV. Its luminescence isn't settled, since its levels aren't, so these numbers are only for information. The atoms then move, by 1.1 amu^½ Å in mass-weighted distance, and give 0.64 eV to phonons, so the emission peaks at 2.42 eV. Of that relaxation, 0.35 eV is the correction for the cell's size, mostly for the ions' polarisation beyond it. The motion and its forces are only those within the cell. By the forces that set off that motion, the phonons' mean energy is 91 meV, and so the Huang–Rhys factor is 7.1. That makes the band 0.57 eV wide at half its height in the cold, and 0.59 eV at 300 K. The two states' parabolas cross 2.3 eV up, which is the classical barrier to capture without light. Any error in HSE06's gap passes into these energies.", "At a charge of 0, −1 and −2 at least one starting structure didn't settle, or rearranged the whole cell, and is left out. At a charge of −2 or above, the vacancy's holes can bond the anions around it in many ways. So further starting structures brought those anions together, or moved one towards the empty site. The most promising new structures, if any, were also relaxed in r²SCAN, and count where it finds them clearly lower. A still lower one isn't ruled out. That near the valence-band top, and at so high a charge, (+3/+2) may not lie in the gap at all, given the error of the correction for the cell's size.", "The remaining notes are on the crystal's structure and ground state.", "The crystal's relaxation began in space group P-1 with 72 atoms in the primitive cell, and ended within 0.03 Å of the higher symmetry of space group C2/m."], "on_the_method": {"known_error": "This sort of defect wasn't checked systematically, but donors' levels deeper than 0.1 eV were 0.4 eV from measured ones on average, and anion vacancies' 0.6 eV; formation energies were 0.5 eV off for Schottky and Frenkel pairs, nearly all in halides, and a like calculation of neutral oxygen vacancies was 0.8 eV off."}}, "run_times": {"this_property": ["Our DFT code, r²SCAN single point, 2 runs (72 atoms): 22 s (16 k-points) and 60 s (72 k-points) on 16 vCPUs (Intel Xeon).", "Our DFT code, HSE06 single point with band energies (72 atoms, 12 k-points, bands at 4 k-points): 8.2 min on 32 vCPUs (Intel Xeon).", "Our DFT code, r²SCAN single point with band energies (72 atoms, 32 k-points, bands at 4 k-points): 47 s on 16 vCPUs (Intel Xeon).", "Our DFT code, r²SCAN DFPT Γ-point phonons, permittivity and Born charges with their ground state (72 atoms, 16 k-points, 16-point k-mesh for the field's response in a reduced basis): 7.4 h on 16 vCPUs (Intel Xeon).", "pydefect, finite-size charge corrections, 73 runs: 1 to 4 s each on 4 vCPUs, summing to 3.5 min.", "Its runs, timed or not, include those on the perfect crystal, and any on an element, but not those behind its hull of competing phases."]}}